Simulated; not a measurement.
{"formula": "SrYAgSe2S", "space_group": "Cmcm", "property": "spin–orbit splittings at the band edges", "method": {"name": "r²SCAN with spin–orbit coupling", "program": "dft", "known_error": "In our tests on 11 semiconductors with no atom heavier than tellurium, r²SCAN's split-off energies were typically 5% under the measured ones (in Carrier and Wei, arXiv:cond-mat/0403409), while its gaps are usually too narrow, and its spin splittings have had only one test against measurement (Sakano et al., arXiv:1205.3005)."}, "notes": ["The bands, and so the gap, were made self-consistent with spin–orbit coupling, with no atom moved.", "The crystal has an inversion, which with time reversal keeps every level twofold, so no band's spins are split.", "Coordinates of k are in the reciprocal axes of the conventional cell.", "The remaining notes are on the crystal's structure and ground state.", "r²SCAN puts Cu's and Ag's filled d levels too high, so such a compound's gap is typically 0.6 to 1.1 eV too narrow, and can close."], "values": {"r²SCAN_gap_without_the_coupling_eV": 1.84, "r²SCAN_gap_with_the_coupling_eV": 1.79, "valence_top_at": "Γ", "conduction_bottom_at": "zone-boundary point k = (0, 1, 0)", "valence_split_off_energy_eV": 0.18, "valence_spin_splitting_meV": 0, "valence_spin_splitting_coefficient_α_eV_Å": 0, "conduction_spin_splitting_meV": 0, "conduction_spin_splitting_coefficient_α_eV_Å": 0}, "structure": {"cell": {"a": 4.161, "b": 13.646, "c": 10.41}, "sites": [["Ag", "4c", 0, 0.4753, 0.25], ["Sr", "4c", 0, 0.7426, 0.25], ["Y", "4a", 0, 0, 0], ["Se", "8f", 0, 0.3572, 0.0538], ["S", "4c", 0, 0.0826, 0.25]], "relaxed_in": "r²SCAN", "starting_structure": "a calculated one from the Open Quantum Materials Database"}, "ground_state": {"method": "r²SCAN", "program": "dft", "energy_above_hull_meV_per_atom": 19, "magnetic_order": "none"}, "notes_on_the_results": {"notes": ["Without the coupling, the valence edge at Γ has three levels within 116 meV. With it, the second pair of levels there lies 56 meV lower than the first, and the third 227 meV lower. That fits one threefold level which the crystal field has split, with a split-off energy of 178 meV, though the levels' orbitals weren't examined.", "Without the coupling, the conduction edge isn't a threefold level that lies clear of the other bands, so it gets no split-off energy."]}, "run_times": {"this_property": ["r²SCAN+SOC single point with band energies (12 atoms, 48 k-points, with a search for the band edges over many further k-points): 16 s on 16 vCPUs (AMD EPYC)."]}}